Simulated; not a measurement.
{"formula": "Ca2Mg2GeSi", "space_group": "P4mm", "property": "point defect", "of": {"defect": "La on Ca's site", "site": ["Ca", "1a", 0, 0, 0]}, "method": {"name": "DD-RSH-CAM supercell at one k-point, with the atoms held where r²SCAN left them after a search in PBEsol, and corrected for its size", "program": "VASP 6.6.1, with our DFT code for the band gap and the permittivities, and pydefect 0.10.1 for the correction", "known_error": "Seventeen donors' levels were 0.19 eV from measured ones on average, but the six deeper than 0.1 eV were 0.4 off and the worst 1.7."}, "notes": ["Only the nearest neighbours are listed, so longer bonds may be left out."], "caution": "Some of these results are doubtful; see the notes after them.", "structure": {"cell": {"a": 4.391, "c": 7.295}, "sites": [["Ca", "1a", 0, 0, 0], ["Ca", "1b", 0.5, 0.5, 0.3086], ["Mg", "2c", 0.5, 0, 0.6554], ["Ge", "1a", 0, 0, 0.4214], ["Si", "1b", 0.5, 0.5, 0.8853]], "relaxed_in": "r²SCAN", "starting_structure": "a calculated one from the Open Quantum Materials Database"}, "values": {"host_band_gap_eV": 0.39, "stable_charges": [1, 0], "transition_levels": [{"charges": "+1/0", "above_valence_band_eV": null, "below_conduction_band_eV": null}]}, "ground_state": {"method": "r²SCAN", "program": "our DFT code", "energy_above_hull_meV_per_atom": 24, "magnetic_order": "none"}, "notes_on_the_results": {"notes": ["Those differ slightly, which adds to the error of any difference between the runs, and can by itself fail a check.", "Charges from +1 to −1 were calculated, in a supercell of 48 atoms whose images lie 11.4 Å apart. There, at one mean-value k-point, away from Γ, VASP relaxed eleven defect structures with PBEsol, and then, with r²SCAN, the best at each charge that the defect held. A relaxation stops, often at its first step in the second functional, once it is predicted to gain under 4 meV more in the first or 8 meV in the second, and that gain is counted. One that runs out of steps may have up to 50 meV left. The size correction (after Kumagai and Oba) uses a static permittivity of 23 to 27 by axis, from our DFT code's perturbation theory with r²SCAN. That functional gives this crystal a direct gap of only 0.32 eV, so the permittivity is a rough one, from a coarse k-mesh that avoids the points of high symmetry. Of two sites it is on the one that is lowest at a charge of +1, by 0.03 eV in PBEsol. Its other charges were started only there, and on another site its levels may differ.", "VASP then ran DD-RSH-CAM on two of the defect's structures and on the perfect cell, with the atoms held. Those are the states that were stable in r²SCAN or might become so, with any other spin that lay lowest in PBEsol but that neither of the two could hold, and the hybrid hasn't tested any other charge. The valence-band top is the perfect cell's highest level, moved by r²SCAN's step from its k-point to the true top, and the gap of 0.4 eV is DD-RSH-CAM's by our DFT code. DD-RSH-CAM's share of exact exchange falls from 100% at short range to 6% at long range, which is the inverse of the crystal's electronic permittivity, and is half way between at 0.4 Å.", "A carrier is widely spread in the hybrid. In so small a cell its exchange with itself and the size correction then make its level too deep, so that isn't settled.", "As the Fermi level rises through the gap, the defect's charge goes from +1 to 0. (+1/0) isn't settled, and came out 0.21 eV above the valence-band top and 0.18 eV below the conduction-band bottom. No negative state was found to be stable in the gap.", "Counting from the valence-band top, the study from r²SCAN's energies, in HSE06's gap of 0.5 eV, has (+1/0) shallow, about 0.011 eV from the conduction-band bottom by a hydrogen-like model.", "At a charge of +1, it has 1 Ge at 3.05 Å, 4 Si at 3.19 Å and 4 Mg at 3.38 Å, where Ca had 1 Ge at 3.07 Å, 4 Si at 3.22 Å and 4 Mg at 3.34 Å. At a charge of 0, with one unpaired electron, it has 1 Ge at 3.07 Å, 4 Si at 3.19 Å and 4 Mg at 3.37 Å, where Ca had 1 Ge at 3.07 Å, 4 Si at 3.22 Å and 4 Mg at 3.34 Å.", "At a charge of 0 a carrier has a wide orbital, which in so small a cell gains up to 0.12 eV too much by exchange with itself, so it may be bound that much less.", "Where La has a partly filled d or f shell, its levels are less sure, since its structures and spins come from semilocal functionals, and a hybrid too can misplace such a shell. At a charge of −1 the extra electrons spread widely from each of the search's usual starting structures that settled in PBEsol, whose conduction band lies too low. So four distorted starting structures were relaxed again at a k-point where that band lies 0.40 eV higher. None gave a settled structure with those electrons localised in the gap. A DX centre isn't ruled out.", "The remaining notes are on the crystal's structure and ground state.", "In r²SCAN, a gap as narrow as this crystal's is often half the real one, or less."]}, "run_times": {"this_property": ["Our DFT code, r²SCAN DFPT permittivity and Born charges with their ground state (6 atoms, 294 k-points, further k-points of its own for the field's response): 96 s on 16 vCPUs (Intel Xeon).", "Our DFT code, RPA@r²SCAN dielectric matrix at one q-point with its ground state (6 atoms, 4 k-points, 1,262 empty bands, 150 eV screening cutoff): 27 s on 16 vCPUs (Intel Xeon).", "Our DFT code, DD-RSH-CAM single point (6 atoms, 108 k-points): 36 s on 16 vCPUs (Intel Xeon).", "Our DFT code, DD-RSH-CAM's screened stand-in single point with band energies, 6 runs (6 atoms, 108 k-points): from 57 s (bands at 3 k-points) to 2.0 min (bands at 4 k-points) on 16 vCPUs (Intel Xeon), summing to 7.7 min.", "Our DFT code, r²SCAN single point (6 atoms, 64 k-points): 7 s on 4 vCPUs (Intel Xeon).", "Our DFT code, HSE06 single point with band energies, 6 runs (6 atoms, 108 k-points): from 31 s (bands at 4 k-points) to 97 s (bands at 6 k-points) on 16 vCPUs, summing to 6.1 min.", "Our DFT code, r²SCAN single point with band energies (6 atoms, 128 k-points, bands at 4 k-points): 9 s on 4 vCPUs (Intel Xeon).", "Our DFT code, r²SCAN DFPT permittivity and Born charges with their ground state (6 atoms, 75 k-points): 3.2 min on 4 vCPUs (Intel Xeon).", "Our DFT code, r²SCAN DFPT Γ-point phonons with their ground state (6 atoms, 75 k-points): 10 min on 4 vCPUs (Intel Xeon).", "pydefect, finite-size charge corrections, 11 runs: 2 to 3 s each on 4 vCPUs, summing to 23 s.", "Its runs, timed or not, include those on the perfect crystal, and the semilocal search for the defect's structures."]}}